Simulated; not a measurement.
{"formula": "LiSrNb2O6F", "space_group": "I-4m2", "property": "refractive index and optical absorption", "method": {"name": "r²SCAN by independent particles, moved to HSE06's gap, without excitons, local fields, phonons or spin–orbit coupling", "program": "dft", "known_error": "In our tests on 54 crystals with direct gaps over 1.2 eV, it missed the refractive index measured below the gap by 3% on average, while Abbe numbers were about a quarter too high, and absorption near the edge was often only half the measured."}, "notes": ["The onsets share the error of HSE06's gap. In our tests on 25 oxides of early transition metals to which it gave 2 to 4 eV, HSE06 missed the measured gap, mostly an edge of absorption, by 0.4 eV on average, and was usually too wide.", "The remaining notes are on the crystal's structure and ground state.", "The gap in r²SCAN is typically 20 to 30% too narrow, by our tests."], "values": {"refractive_index_at_long_wavelengths": 1.95, "electronic_permittivity": 3.78, "refractive_index_at_589_nm": 1.99, "refractive_index_at_589_nm_by_polarisation": {"across c": 2.0, "along c": 1.97}, "birefringence_at_long_wavelengths": 0.014, "birefringence_at_589_nm": 0.032, "abbe_number": 28, "onset_of_direct_absorption_at_1_per_μm_eV": 4.16, "onset_above_band_gap_eV": 0.77, "onset_of_direct_absorption_at_10_per_μm_eV": 4.44, "direct_absorption_at_589_nm_per_μm": 0, "efficiency_of_an_ideal_solar_cell_0.5_μm_thick_by_direct_absorption_percent": 0.0}, "structure": {"cell": {"a": 3.827, "c": 20.312}, "sites": [["Li", "2a", 0, 0, 0], ["Sr", "2c", 0, 0.5, 0.25], ["Nb", "4f", 0, 0.5, 0.6307], ["O", "4e", 0, 0, 0.1553], ["O", "4e", 0, 0, 0.3429], ["O", "4f", 0, 0.5, 0.5437], ["F", "2d", 0, 0.5, 0.75]], "relaxed_in": "r²SCAN", "starting_structure": "a calculated one from the Materials Project"}, "ground_state": {"method": "r²SCAN", "program": "dft", "energy_above_hull_meV_per_atom": 41, "magnetic_order": "none"}, "notes_on_the_results": {"notes": ["Every transition is moved up by 1.00 eV, which makes the least direct gap 4.16 eV, as in HSE06. The band gap in HSE06 is 3.39 eV, and without phonons nothing is absorbed between the two.", "The transition across r²SCAN's least direct gap, at Γ, is allowed: its Kane energy 2|p|²/m is 1.22 eV, as a mean over polarisations (1.8 across c and 0.00 along c). Several states lie at each end, and the Kane energy is summed over those at one end.", "Some polarisation reaches 1 per μm at 4.16 eV, and at 5.96 eV all of them do, a spread of 1.81 eV. By axis, it is first reached at 4.16 eV across c and 5.96 eV along c.", "Up to 11 eV, the mean ε₂, smoothed by 0.1 eV, has peaks of 2.4 at 6.0 eV, 6.1 at 7.1 eV, 5.2 at 7.8 eV and 5.3 at 10.2 eV."]}, "run_times": {"this_property": ["HSE06 single point with band energies (11 atoms, 72 k-points, bands at 1 k-point): 20 s on 16 vCPUs (Intel Xeon).", "r²SCAN single point with independent-particle optics (11 atoms, 100 k-points, 50-point k-mesh for the optics, 89 bands, k·p interpolation between the k-points): 41 s on 4 vCPUs (Intel Xeon).", "r²SCAN single point with independent-particle optics (11 atoms, 100 k-points, 1 k-point for the optics, 33 empty bands): 20 s on 4 vCPUs (Intel Xeon).", "Together these used 9.4 vCPU-minutes."]}}